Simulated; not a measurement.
{"formula": "Y3Ti4O12", "space_group": "Pnma", "property": "band gap", "method": {"name": "HSE06, without phonons or spin–orbit coupling", "program": "dft", "known_error": "In our tests on seven magnetic oxides of Ti or V, HSE06's gap was 0.9 to 2.2 eV wider than the measured one."}, "notes": ["HSE06's band edges were sought on its k-mesh, at points where the ground state's bands lie at or near their edges, and where its own levels pointed to a narrower gap. So a place that symmetry doesn't fix is usually taken from those bands, and is only rough.", "HSE06 can hold up moments and open a false gap in a compound that is really a metal, as many with one d electron or a mixed valence are.", "Coordinates of k are in the reciprocal axes of the conventional cell.", "The remaining notes are on the crystal's structure and ground state.", "r²SCAN+U can choose the wrong magnetic order, or give one to a crystal that really has none.", "A U can give moments to a compound with one d electron that really has none, as it does the metal SrVO₃, and VO₂, whose ions really pair."], "caution": "The crystal's structure or ground state is in some doubt; see the notes after the results.", "values": {"band_gap_eV": 1.56, "gap_type": "indirect, but nearly direct", "valence_top_at": "near k = (0, 0.4, 0.38)", "conduction_bottom_at": "Γ", "least_direct_gap_eV": 1.59, "least_direct_gap_at": "Γ", "sizes_of_the_largest_moments_within_atomic_spheres_μB": {"Ti": 0.32}}, "structure": {"cell": {"a": 22.132, "b": 7.454, "c": 5.289}, "sites": [["Y", "4c", 0.0265, 0.25, 0.0476], ["Y", "4c", 0.1713, 0.25, 0.5851], ["Y", "4c", 0.292, 0.25, 0.0592], ["Ti", "8d", 0.0605, 0.5132, 0.5516], ["Ti", "8d", 0.1759, 0.5021, 0.0653], ["O", "4c", 0.0716, 0.25, 0.4525], ["O", "4c", 0.1945, 0.25, 0.1767], ["O", "4c", 0.3178, 0.25, 0.4791], ["O", "4c", 0.4425, 0.25, 0.1839], ["O", "8d", 0.0129, 0.5449, 0.2461], ["O", "8d", 0.1115, 0.07, 0.877], ["O", "8d", 0.1448, 0.5406, 0.3983], ["O", "8d", 0.2344, 0.0511, 0.7913]], "relaxed_in": "r²SCAN+U (U = 1.4 eV on Ti)", "starting_structure": "a guess, made by putting other elements into another crystal's structure, and relaxing or resizing it with learned potentials"}, "ground_state": {"method": "r²SCAN+U", "program": "dft", "energy_above_hull_meV_per_atom": 0, "band_gap_eV": 0.93, "magnetic_order": "antiferromagnetic", "kind_of_order_is_decided_in_this_method": false}, "notes_on_the_results": {"notes": ["The remaining notes are on the crystal's structure and ground state.", "The magnetic order is undecided, since the lowest states are too close to rank with confidence.", "The gap depends on the order: in r²SCAN+U and on the same k-points, another state, with a net moment of 0.5 μB per formula unit, has a gap that is 0.07 eV narrower."]}, "run_times": {"this_property": ["HSE06 single point with band energies (76 atoms, 8 k-points, bands at 3 k-points, spin-polarised): 3.4 min on 32 vCPUs (Intel Xeon)."]}}